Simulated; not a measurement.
{"formula": "Pd2ZrIn", "space_group": "Fm-3m", "property": "a structure, formation energy and energy above competing phases from up to four learned potentials", "method": {"name": "a look by learned potentials, starting from the crystal as relaxed in r²SCAN", "program": "UPET 0.3.1; MACE 0.3.16; ASE 3.30", "run_in": "the learned potential PET-MAD", "as_run": ["Learned potentials relaxed the crystal again, with its symmetry kept, so the structure and all values here come from their relaxations and not from DFT's. They give no moments and no gap. This is PET-MAD's structure."], "in_general": "Up to four learned potentials, and not DFT, relax the crystal, its elements and its likeliest competing phases: PET-MAD 1.6 and PET-OMATPES, which learned r²SCAN, and PET-OMat and MACE-MPA-0, which learned PBE. The first that suits it gives the values. None has dispersion or tells magnetic orders apart. For nine in ten dense, nonmagnetic crystals, volume was within 1% of r²SCAN's, and energy above competing phases within 25 meV per atom. ASE relaxes each structure, and our own scripts compare their energies. A gas is taken as a solid, with a fixed correction to r²SCAN's gas in the potentials that learned that functional."}, "notes": ["potential | learned from | space group | volume (Å³ per atom) | formation energy (eV per atom) | height above the lowest mixture (meV per atom)", "Fixed settings of the potentials' relaxations of a crystal and its competing phases, unless a run says otherwise: BFGS moves the atoms and the cell together, in steps of up to 0.15 Å, until the forces are under 0.003 eV/Å or ten energies in a row lie within 0.04 meV per atom. It stops after 300 steps, or fewer in a cell of over 20 atoms, and has then settled only if its energy moved by under 2 meV per atom in the last fifth of those steps."], "values": {"volume_in_a_learned_potential_at_its_own_relaxed_structure_in_Å³_per_atom": 17.83, "formation_energy_in_a_learned_potential_at_its_own_relaxed_structures_in_eV_per_atom": -0.755, "energy_above_competing_phases_in_a_learned_potential_at_its_own_relaxed_structures_in_meV_per_atom": -30}, "structure": {"cell": {"a": 6.581}, "sites": [["Pd", "8c", 0.25, 0.25, 0.25], ["Zr", "4a", 0, 0, 0], ["In", "4b", 0.5, 0.5, 0.5]], "relaxed_in": "r²SCAN", "starting_structure": "a calculated one from the Materials Cloud three-dimensional crystals database, as copied in the data set Massive Atomic Diversity"}, "notes_on_the_results": {"notes": ["Learned potentials relaxed the crystal again, with its symmetry kept, so the structure and all values here come from their relaxations and not from DFT's. They give no moments and no gap. This is PET-MAD's structure.", "Relaxed Pd₂ZrIn: space group Fm-3m, 4 atoms in the primitive cell, 17.83 Å³ per atom, 9.75 g/cm³", "{\"group\": \"Fm-3m\", \"cell\": {\"a\": 6.583}, \"sites\": [[\"Pd\", \"8c\", 0.25, 0.25, 0.25], [\"Zr\", \"4a\", 0, 0, 0], [\"In\", \"4b\", 0.5, 0.5, 0.5]]}", "Neighbours: Pd has 4 In at 2.85 Å, 4 Zr at 2.85 Å and 6 Pd at 3.29 Å. Zr has 8 Pd at 2.85 Å and 6 In at 3.29 Å. In has 8 Pd at 2.85 Å and 6 Zr at 3.29 Å.", "PET-MAD | r²SCAN | Fm-3m | 17.83 | −0.755 | −30", "PET-OMATPES | r²SCAN | Fm-3m | 17.86 | −0.759 | −31", "PET-OMat | PBE | Fm-3m | 18.17 | −0.698 | −30", "MACE-MPA-0 | PBE | Fm-3m | 18.29 | −0.701 | −35", "Each potential's energies are on its own scale. It relaxed the elements too, and the listed phases that were likeliest to compete: 13 compounds of other formulas. In PET-MAD the energy above these competing phases is −30 meV per atom, which is the height above the mixture.", "In PET-MAD, the lowest mixture is 47% ZrPdIn (from our own calculations, space group P-62c), 38% ZrPd₃ (space group P6_3/mmc) and 16% Pd₂In₃ (from the Materials Project, space group P-3m1), by atoms. In PET-OMATPES and PET-OMat, it is 38% ZrPd₃In₂ (from Alexandria, space group P-3m1), 38% ZrPdIn (from our own calculations, space group P-62c) and 25% ZrPd₃ (from the Materials Project, space group P6_3/mmc), by atoms. In MACE-MPA-0, it is 56% ZrPd₃In₂ (from Alexandria, space group P-3m1), 31% Zr₂Pd₂In (from the Materials Project, space group P4_2/mnm) and 12% ZrPd₃ (from the Materials Project, space group P6_3/mmc), by atoms.", "Relaxing the crystal took 2 steps in PET-MAD, 2 steps in PET-OMATPES (from PET-MAD's result), 3 steps in PET-OMat and 3 steps in MACE-MPA-0."]}, "run_times": {"this_calculation": ["The learned potentials MACE-MPA-0, PET-MAD, PET-OMat and PET-OMATPES, relaxation in each, 19 runs: from 14 s (4 atoms) to 39 s (18 atoms) on 4 vCPUs, summing to 8.8 min."]}}